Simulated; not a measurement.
{"formula": "Cu3Mo2O10", "space_group": "P2_1/c", "property": "shifts of the vibrations at Γ with pressure", "method": {"name": "harmonic modes at Γ, from force constants by displacements in r²SCAN, in cells with 1% less and more volume, with the shape and atoms relaxed, in the same magnetic order", "program": "The DFT code, with our own scripts for the modes and their slopes", "known_error": "We haven't tested a magnet's slopes against measurement, but in 14 insulators without moments, half of 62 measured slopes, all under 10 cm⁻¹ per GPa, were met within 0.4."}, "notes": ["A Grüneisen parameter is −d ln ν/d ln V, and a slope is that times the frequency over the bulk modulus, both at zero pressure and 0 K.", "Under 50 cm⁻¹ neither a Grüneisen parameter nor a slope counts as a value, since a small error in the forces can change them much.", "In our tests, two codes' Grüneisen parameters differed by up to 0.15 for lines above 170 cm⁻¹, and mostly by up to 0.4 for those from 90 to 150, and none under 90 was compared. For a line near 90 cm⁻¹ that pressure softens fast, they were −5.9 and −4.4.", "Polar modes are taken at their transverse frequencies.", "The cell's angles change too, so the axes' changes needn't add up to the volume's.", "Wavevectors q are in the reciprocal axes of the conventional cell.", "The remaining notes are on the crystal's structure and ground state.", "r²SCAN can choose the wrong magnetic order, or give one to a crystal that really has none."], "caution": "Some of these results are doubtful; see the notes after them.", "structure": {"cell": {"a": 5.393, "b": 13.6, "c": 7.559, "beta": 131.73}, "sites": [["Cu", "2a", 0, 0, 0], ["Cu", "4e", 0.3392, 0.0702, 0.5388], ["Mo", "4e", 0.4766, 0.6535, 0.4266], ["O", "4e", 0.0961, 0.6141, 0.1485], ["O", "4e", 0.1831, 0.1229, 0.056], ["O", "4e", 0.2476, 0.5181, 0.8154], ["O", "4e", 0.4696, 0.0928, 0.8413], ["O", "4e", 0.4779, 0.7213, 0.9566]], "relaxed_in": "r²SCAN", "starting_structure": "a calculated one from the Alexandria database"}, "values": {"highest_mode_slope_cm-1_per_GPa": 0.0, "highest_mode_gruneisen_parameter": 0.0, "least_gruneisen_parameter_of_modes_from_50_cm-1": -2.7, "modes": [{"frequency_cm-1": 40, "symmetry": "Au", "allowed_in": "infrared", "gruneisen_parameter": null, "slope_cm-1_per_GPa": null, "kinetic_energy_and_motion": "Cu 41%, Mo 33%, O 26%"}, {"frequency_cm-1": 46, "symmetry": "Au", "allowed_in": "infrared", "gruneisen_parameter": null, "slope_cm-1_per_GPa": null, "kinetic_energy_and_motion": "Cu 40%, Mo 32%, O 29%"}, {"frequency_cm-1": 53, "symmetry": "Bg", "allowed_in": "Raman", "gruneisen_parameter": 0.7, "slope_cm-1_per_GPa": 1.2, "kinetic_energy_and_motion": "O 46%, Cu 29%, Mo 25%"}, {"frequency_cm-1": 54, "symmetry": "Bu", "allowed_in": "infrared", "gruneisen_parameter": 2.5, "slope_cm-1_per_GPa": 4.2, "kinetic_energy_and_motion": "Cu 76%"}, {"frequency_cm-1": 66, "symmetry": "Ag", "allowed_in": "Raman", "gruneisen_parameter": 0.6, "slope_cm-1_per_GPa": 1.3, "kinetic_energy_and_motion": "Mo 42%, O 38%, Cu 20%"}, {"frequency_cm-1": 69, "symmetry": "Bg", "allowed_in": "Raman", "gruneisen_parameter": 0.6, "slope_cm-1_per_GPa": 1.4, "kinetic_energy_and_motion": "O 79%, Mo 21%"}, {"frequency_cm-1": 75, "symmetry": "Au", "allowed_in": "infrared", "gruneisen_parameter": 0.7, "slope_cm-1_per_GPa": 1.7, "kinetic_energy_and_motion": "O 76%, Cu 17%"}, {"frequency_cm-1": 76, "symmetry": "Ag", "allowed_in": "Raman", "gruneisen_parameter": 2.3, "slope_cm-1_per_GPa": 5.5, "kinetic_energy_and_motion": "Cu 46%, O 28%, Mo 26%"}, {"frequency_cm-1": 79, "symmetry": "Bg", "allowed_in": "Raman", "gruneisen_parameter": 1.4, "slope_cm-1_per_GPa": 3.4, "kinetic_energy_and_motion": "O 40%, Mo 39%, Cu 20%"}, {"frequency_cm-1": 82, "symmetry": "Au", "allowed_in": "infrared", "gruneisen_parameter": -2.7, "slope_cm-1_per_GPa": -7.0, "kinetic_energy_and_motion": "O 76%, Cu 18%"}, {"frequency_cm-1": 83, "symmetry": "Bu", "allowed_in": "infrared", "gruneisen_parameter": -0.1, "slope_cm-1_per_GPa": -0.3, "kinetic_energy_and_motion": "Cu 38%, O 36%, Mo 26%"}, {"frequency_cm-1": 109, "symmetry": "Au", "allowed_in": "infrared", "gruneisen_parameter": 0.4, "slope_cm-1_per_GPa": 1.2, "kinetic_energy_and_motion": "Cu 54%, O 31%, Mo 15%"}, {"frequency_cm-1": 116, "symmetry": "Ag", "allowed_in": "Raman", "gruneisen_parameter": 0.4, "slope_cm-1_per_GPa": 1.4, "kinetic_energy_and_motion": "O 36%, Mo 35%, Cu 29%"}, {"frequency_cm-1": 121, "symmetry": "Bu", "allowed_in": "infrared", "gruneisen_parameter": 0.7, "slope_cm-1_per_GPa": 2.7, "kinetic_energy_and_motion": "O 69%, Cu 23%"}, {"frequency_cm-1": 127, "symmetry": "Au", "allowed_in": "infrared", "gruneisen_parameter": 1.0, "slope_cm-1_per_GPa": 4.0, "kinetic_energy_and_motion": "O 59%, Cu 35%"}, {"frequency_cm-1": 129, "symmetry": "Ag", "allowed_in": "Raman", "gruneisen_parameter": 0.3, "slope_cm-1_per_GPa": 1.3, "kinetic_energy_and_motion": "Mo 51%, O 44%"}, {"frequency_cm-1": 130, "symmetry": "Bg", "allowed_in": "Raman", "gruneisen_parameter": 0.5, "slope_cm-1_per_GPa": 1.9, "kinetic_energy_and_motion": "Mo 51%, O 40%"}, {"frequency_cm-1": 131, "symmetry": "Bu", "allowed_in": "infrared", "gruneisen_parameter": 0.4, "slope_cm-1_per_GPa": 1.7, "kinetic_energy_and_motion": "O 57%, Mo 22%, Cu 21%"}, {"frequency_cm-1": 143, "symmetry": "Bg", "allowed_in": "Raman", "gruneisen_parameter": 0.7, "slope_cm-1_per_GPa": 3.1, "kinetic_energy_and_motion": "Cu 45%, O 34%, Mo 22%"}, {"frequency_cm-1": 150, "symmetry": "Ag", "allowed_in": "Raman", "gruneisen_parameter": 0.8, "slope_cm-1_per_GPa": 3.6, "kinetic_energy_and_motion": "O 76%"}, {"frequency_cm-1": 155, "symmetry": "Bu", "allowed_in": "infrared", "gruneisen_parameter": 0.2, "slope_cm-1_per_GPa": 0.9, "kinetic_energy_and_motion": "O 72%, Cu 17%"}, {"frequency_cm-1": 162, "symmetry": "Au", "allowed_in": "infrared", "gruneisen_parameter": 0.3, "slope_cm-1_per_GPa": 1.4, "kinetic_energy_and_motion": "Cu 71%, O 20%"}, {"frequency_cm-1": 166, "symmetry": "Bu", "allowed_in": "infrared", "gruneisen_parameter": 0.2, "slope_cm-1_per_GPa": 1.3, "kinetic_energy_and_motion": "Cu 70%, O 24%"}, {"frequency_cm-1": 181, "symmetry": "Bg", "allowed_in": "Raman", "gruneisen_parameter": 0.95, "slope_cm-1_per_GPa": 5.4, "kinetic_energy_and_motion": "O 70%, Cu 25%"}, {"frequency_cm-1": 188, "symmetry": "Ag", "allowed_in": "Raman", "gruneisen_parameter": 1.0, "slope_cm-1_per_GPa": 5.9, "kinetic_energy_and_motion": "O 82%"}, {"frequency_cm-1": 206, "symmetry": "Bg", "allowed_in": "Raman", "gruneisen_parameter": 0.69, "slope_cm-1_per_GPa": 4.5, "kinetic_energy_and_motion": "O 79%, Mo 20%"}, {"frequency_cm-1": 214, "symmetry": "Ag", "allowed_in": "Raman", "gruneisen_parameter": 0.62, "slope_cm-1_per_GPa": 4.2, "kinetic_energy_and_motion": "O 90%"}, {"frequency_cm-1": 217, "symmetry": "Au", "allowed_in": "infrared", "gruneisen_parameter": -0.12, "slope_cm-1_per_GPa": -0.8, "kinetic_energy_and_motion": "O 47%, Cu 39%"}, {"frequency_cm-1": 226, "symmetry": "Bu", "allowed_in": "infrared", "gruneisen_parameter": 0.01, "slope_cm-1_per_GPa": 0.1, "kinetic_energy_and_motion": "O 49%, Cu 39%"}, {"frequency_cm-1": 238, "symmetry": "Bu", "allowed_in": "infrared", "gruneisen_parameter": 0.08, "slope_cm-1_per_GPa": 0.6, "kinetic_energy_and_motion": "O 60%, Cu 23%, Mo 16%"}, {"frequency_cm-1": 245, "symmetry": "Bg", "allowed_in": "Raman", "gruneisen_parameter": 0.18, "slope_cm-1_per_GPa": 1.4, "kinetic_energy_and_motion": "Cu 52%, O 48%"}, {"frequency_cm-1": 246, "symmetry": "Bu", "allowed_in": "infrared", "gruneisen_parameter": 0.22, "slope_cm-1_per_GPa": 1.7, "kinetic_energy_and_motion": "O 69%, Cu 24%"}, {"frequency_cm-1": 247, "symmetry": "Ag", "allowed_in": "Raman", "gruneisen_parameter": 0.29, "slope_cm-1_per_GPa": 2.2, "kinetic_energy_and_motion": "Cu 50%, O 48%"}, {"frequency_cm-1": 248, "symmetry": "Au", "allowed_in": "infrared", "gruneisen_parameter": 0.27, "slope_cm-1_per_GPa": 2.1, "kinetic_energy_and_motion": "O 46%, Cu 29%, Mo 25%"}, {"frequency_cm-1": 252, "symmetry": "Au", "allowed_in": "infrared", "gruneisen_parameter": -0.04, "slope_cm-1_per_GPa": -0.3, "kinetic_energy_and_motion": "O 50%, Cu 32%, Mo 17%"}, {"frequency_cm-1": 274, "symmetry": "Ag", "allowed_in": "Raman", "gruneisen_parameter": 0.07, "slope_cm-1_per_GPa": 0.6, "kinetic_energy_and_motion": "O 83%"}, {"frequency_cm-1": 280, "symmetry": "Bg", "allowed_in": "Raman", "gruneisen_parameter": 0.23, "slope_cm-1_per_GPa": 2.0, "kinetic_energy_and_motion": "O 81%"}, {"frequency_cm-1": 283, "symmetry": "Bu", "allowed_in": "infrared", "gruneisen_parameter": -0.09, "slope_cm-1_per_GPa": -0.8, "kinetic_energy_and_motion": "O 78%"}, {"frequency_cm-1": 284, "symmetry": "Bu", "allowed_in": "infrared", "gruneisen_parameter": 0.26, "slope_cm-1_per_GPa": 2.4, "kinetic_energy_and_motion": "O 63%, Cu 34%"}, {"frequency_cm-1": 284, "symmetry": "Au", "allowed_in": "infrared", "gruneisen_parameter": 0.32, "slope_cm-1_per_GPa": 2.9, "kinetic_energy_and_motion": "O 63%, Cu 33%"}, {"frequency_cm-1": 306, "symmetry": "Bu", "allowed_in": "infrared", "gruneisen_parameter": 0.09, "slope_cm-1_per_GPa": 0.9, "kinetic_energy_and_motion": "O 73%, Mo 18%"}, {"frequency_cm-1": 307, "symmetry": "Ag", "allowed_in": "Raman", "gruneisen_parameter": 0.16, "slope_cm-1_per_GPa": 1.6, "kinetic_energy_and_motion": "O 75%, Mo 17%"}, {"frequency_cm-1": 309, "symmetry": "Au", "allowed_in": "infrared", "gruneisen_parameter": 0.2, "slope_cm-1_per_GPa": 2.0, "kinetic_energy_and_motion": "O 89%"}, {"frequency_cm-1": 312, "symmetry": "Ag", "allowed_in": "Raman", "gruneisen_parameter": 0.13, "slope_cm-1_per_GPa": 1.3, "kinetic_energy_and_motion": "O 75%, Mo 19%"}, {"frequency_cm-1": 314, "symmetry": "Bg", "allowed_in": "Raman", "gruneisen_parameter": 0.19, "slope_cm-1_per_GPa": 1.9, "kinetic_energy_and_motion": "O 59%, Cu 34%"}, {"frequency_cm-1": 321, "symmetry": "Au", "allowed_in": "infrared", "gruneisen_parameter": 0.15, "slope_cm-1_per_GPa": 1.5, "kinetic_energy_and_motion": "O 83%"}, {"frequency_cm-1": 321, "symmetry": "Ag", "allowed_in": "Raman", "gruneisen_parameter": 0.32, "slope_cm-1_per_GPa": 3.3, "kinetic_energy_and_motion": "O 49%, Cu 42%"}, {"frequency_cm-1": 327, "symmetry": "Bg", "allowed_in": "Raman", "gruneisen_parameter": 0.11, "slope_cm-1_per_GPa": 1.1, "kinetic_energy_and_motion": "O 59%, Cu 23%, Mo 18%"}, {"frequency_cm-1": 336, "symmetry": "Bu", "allowed_in": "infrared", "gruneisen_parameter": 0.09, "slope_cm-1_per_GPa": 1.0, "kinetic_energy_and_motion": "O 82%"}, {"frequency_cm-1": 341, "symmetry": "Au", "allowed_in": "infrared", "gruneisen_parameter": 0.13, "slope_cm-1_per_GPa": 1.4, "kinetic_energy_and_motion": "O 79%"}, {"frequency_cm-1": 342, "symmetry": "Bg", "allowed_in": "Raman", "gruneisen_parameter": 0.4, "slope_cm-1_per_GPa": 4.3, "kinetic_energy_and_motion": "O 88%"}, {"frequency_cm-1": 362, "symmetry": "Ag", "allowed_in": "Raman", "gruneisen_parameter": 0.37, "slope_cm-1_per_GPa": 4.3, "kinetic_energy_and_motion": "O 85%"}, {"frequency_cm-1": 365, "symmetry": "Bg", "allowed_in": "Raman", "gruneisen_parameter": 0.39, "slope_cm-1_per_GPa": 4.5, "kinetic_energy_and_motion": "O 87%"}, {"frequency_cm-1": 369, "symmetry": "Au", "allowed_in": "infrared", "gruneisen_parameter": 0.43, "slope_cm-1_per_GPa": 5.0, "kinetic_energy_and_motion": "O 83%"}, {"frequency_cm-1": 370, "symmetry": "Bu", "allowed_in": "infrared", "gruneisen_parameter": 0.45, "slope_cm-1_per_GPa": 5.2, "kinetic_energy_and_motion": "O 81%"}, {"frequency_cm-1": 388, "symmetry": "Ag", "allowed_in": "Raman", "gruneisen_parameter": 0.46, "slope_cm-1_per_GPa": 5.6, "kinetic_energy_and_motion": "O 80%, Cu 18%"}, {"frequency_cm-1": 389, "symmetry": "Bg", "allowed_in": "Raman", "gruneisen_parameter": 0.49, "slope_cm-1_per_GPa": 6.0, "kinetic_energy_and_motion": "O 78%, Cu 18%"}, {"frequency_cm-1": 416, "symmetry": "Bu", "allowed_in": "infrared", "gruneisen_parameter": 0.44, "slope_cm-1_per_GPa": 5.8, "kinetic_energy_and_motion": "O 49%, Cu 47%"}, {"frequency_cm-1": 417, "symmetry": "Au", "allowed_in": "infrared", "gruneisen_parameter": 0.45, "slope_cm-1_per_GPa": 5.9, "kinetic_energy_and_motion": "O 48%, Cu 46%"}, {"frequency_cm-1": 431, "symmetry": "Ag", "allowed_in": "Raman", "gruneisen_parameter": 0.85, "slope_cm-1_per_GPa": 11.6, "kinetic_energy_and_motion": "O 84%"}, {"frequency_cm-1": 437, "symmetry": "Bg", "allowed_in": "Raman", "gruneisen_parameter": 0.8, "slope_cm-1_per_GPa": 11.0, "kinetic_energy_and_motion": "O 82%"}, {"frequency_cm-1": 511, "symmetry": "Au", "allowed_in": "infrared", "gruneisen_parameter": 0.63, "slope_cm-1_per_GPa": 10.2, "kinetic_energy_and_motion": "O 66%, Cu 25%; stretches Cu–O"}, {"frequency_cm-1": 512, "symmetry": "Bu", "allowed_in": "infrared", "gruneisen_parameter": 0.8, "slope_cm-1_per_GPa": 12.9, "kinetic_energy_and_motion": "O 63%, Cu 29%; stretches Cu–O"}, {"frequency_cm-1": 518, "symmetry": "Ag", "allowed_in": "Raman", "gruneisen_parameter": 0.32, "slope_cm-1_per_GPa": 5.2, "kinetic_energy_and_motion": "O 84%; stretches Cu–O"}, {"frequency_cm-1": 518, "symmetry": "Bg", "allowed_in": "Raman", "gruneisen_parameter": 0.32, "slope_cm-1_per_GPa": 5.2, "kinetic_energy_and_motion": "O 84%; stretches Cu–O"}, {"frequency_cm-1": 536, "symmetry": "Au", "allowed_in": "infrared", "gruneisen_parameter": 0.15, "slope_cm-1_per_GPa": 2.5, "kinetic_energy_and_motion": "O 75%, Cu 24%; stretches Cu–O"}, {"frequency_cm-1": 537, "symmetry": "Bu", "allowed_in": "infrared", "gruneisen_parameter": 0.13, "slope_cm-1_per_GPa": 2.2, "kinetic_energy_and_motion": "O 78%, Cu 20%; stretches Cu–O"}, {"frequency_cm-1": 647, "symmetry": "Au", "allowed_in": "infrared", "gruneisen_parameter": 0.29, "slope_cm-1_per_GPa": 5.8, "kinetic_energy_and_motion": "O 80%, Cu 20%; stretches Cu–O"}, {"frequency_cm-1": 647, "symmetry": "Bu", "allowed_in": "infrared", "gruneisen_parameter": 0.29, "slope_cm-1_per_GPa": 5.8, "kinetic_energy_and_motion": "O 80%, Cu 20%; stretches Cu–O"}, {"frequency_cm-1": 677, "symmetry": "Bg", "allowed_in": "Raman", "gruneisen_parameter": 0.11, "slope_cm-1_per_GPa": 2.4, "kinetic_energy_and_motion": "O 97%; stretches Cu–O"}, {"frequency_cm-1": 677, "symmetry": "Ag", "allowed_in": "Raman", "gruneisen_parameter": 0.12, "slope_cm-1_per_GPa": 2.5, "kinetic_energy_and_motion": "O 97%; stretches Cu–O"}, {"frequency_cm-1": 753, "symmetry": "Au", "allowed_in": "infrared", "gruneisen_parameter": -0.14, "slope_cm-1_per_GPa": -3.2, "kinetic_energy_and_motion": "O 82%, Mo 16%; stretches Mo–O"}, {"frequency_cm-1": 755, "symmetry": "Bu", "allowed_in": "infrared", "gruneisen_parameter": -0.14, "slope_cm-1_per_GPa": -3.3, "kinetic_energy_and_motion": "O 83%, Mo 16%; stretches Mo–O"}, {"frequency_cm-1": 773, "symmetry": "Ag", "allowed_in": "Raman", "gruneisen_parameter": -0.18, "slope_cm-1_per_GPa": -4.3, "kinetic_energy_and_motion": "O 84%, Mo 16%; stretches Mo–O"}, {"frequency_cm-1": 773, "symmetry": "Bg", "allowed_in": "Raman", "gruneisen_parameter": -0.17, "slope_cm-1_per_GPa": -4.1, "kinetic_energy_and_motion": "O 83%, Mo 17%; stretches Mo–O"}, {"frequency_cm-1": 807, "symmetry": "Bu", "allowed_in": "infrared", "gruneisen_parameter": 0.07, "slope_cm-1_per_GPa": 1.9, "kinetic_energy_and_motion": "O 83%, Mo 17%; stretches Mo–O and Cu–O"}, {"frequency_cm-1": 809, "symmetry": "Au", "allowed_in": "infrared", "gruneisen_parameter": 0.08, "slope_cm-1_per_GPa": 2.1, "kinetic_energy_and_motion": "O 83%, Mo 17%; stretches Mo–O and Cu–O"}, {"frequency_cm-1": 814, "symmetry": "Ag", "allowed_in": "Raman", "gruneisen_parameter": 0.05, "slope_cm-1_per_GPa": 1.4, "kinetic_energy_and_motion": "O 83%, Mo 16%; stretches Mo–O and Cu–O"}, {"frequency_cm-1": 817, "symmetry": "Bg", "allowed_in": "Raman", "gruneisen_parameter": 0.06, "slope_cm-1_per_GPa": 1.6, "kinetic_energy_and_motion": "O 83%, Mo 16%; stretches Mo–O and Cu–O"}, {"frequency_cm-1": 880, "symmetry": "Au", "allowed_in": "infrared", "gruneisen_parameter": -0.03, "slope_cm-1_per_GPa": -0.8, "kinetic_energy_and_motion": "O 85%; stretches Mo–O"}, {"frequency_cm-1": 886, "symmetry": "Bu", "allowed_in": "infrared", "gruneisen_parameter": -0.03, "slope_cm-1_per_GPa": -0.7, "kinetic_energy_and_motion": "O 82%, Mo 17%; stretches Mo–O"}, {"frequency_cm-1": 887, "symmetry": "Ag", "allowed_in": "Raman", "gruneisen_parameter": 0.0, "slope_cm-1_per_GPa": 0.1, "kinetic_energy_and_motion": "O 82%, Mo 17%; stretches Mo–O"}, {"frequency_cm-1": 930, "symmetry": "Bg", "allowed_in": "Raman", "gruneisen_parameter": -0.01, "slope_cm-1_per_GPa": -0.2, "kinetic_energy_and_motion": "O 95%; stretches Mo–O and Cu–O"}, {"frequency_cm-1": 955, "symmetry": "Bu", "allowed_in": "infrared", "gruneisen_parameter": 0.01, "slope_cm-1_per_GPa": 0.3, "kinetic_energy_and_motion": "O 96%; stretches Mo–O"}, {"frequency_cm-1": 956, "symmetry": "Au", "allowed_in": "infrared", "gruneisen_parameter": 0.03, "slope_cm-1_per_GPa": 0.9, "kinetic_energy_and_motion": "O 94%; stretches Mo–O"}, {"frequency_cm-1": 957, "symmetry": "Ag", "allowed_in": "Raman", "gruneisen_parameter": 0.01, "slope_cm-1_per_GPa": 0.5, "kinetic_energy_and_motion": "O 96%; stretches Mo–O"}, {"frequency_cm-1": 977, "symmetry": "Bg", "allowed_in": "Raman", "gruneisen_parameter": 0.0, "slope_cm-1_per_GPa": 0.0, "kinetic_energy_and_motion": "O 85%; stretches Mo–O"}], "bulk_modulus_GPa": 32, "percent_change_of_axes_for_1_percent_of_volume": {"a": 0.63, "b": 0.26, "c": 0.41}}, "ground_state": {"method": "r²SCAN", "program": "dft", "energy_above_hull_meV_per_atom": 65, "magnetic_order": "ferromagnetic", "kind_of_order_is_decided_in_this_method": false}, "notes_on_the_results": {"notes": ["Its harmonic spectrum, by frozen waves, has a mode of 81i cm⁻¹ at q = (1/2, 0, 0), so the crystal may distort at 0 K, and all of this is for the undistorted structure.", "The remaining notes are on the crystal's structure and ground state.", "The magnetic order is undecided, since the lowest states are too close to rank with confidence.", "The gap depends on the order: in r²SCAN and on the same k-points, another state, with opposed spins and no net moment, has a gap that is 0.15 eV wider.", "In r²SCAN, a gap as narrow as this crystal's is often half the real one, or less."]}, "run_times": {"this_property": ["r²SCAN relaxation in a fixed cell, 7 runs (30 atoms, 100 k-points, spin-polarised): from 40 s (1 step) to 3.2 min (6 steps) on 16 vCPUs, summing to 12 min.", "r²SCAN finite-difference Γ-point phonons with their ground state (30 atoms, 100 k-points, spin-polarised): 61 min on 16 vCPUs (Intel Xeon).", "r²SCAN finite-difference Γ-point phonons with their ground state, 3 runs (30 atoms, 384 k-points, spin-polarised): 2.0 to 4.3 h each on 32 vCPUs (Intel Xeon), summing to 8.5 h.", "Together these used 292 vCPU-hours."]}}